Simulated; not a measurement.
{"formula": "MnS", "space_group": "F-43m", "property": "the optical frequencies, with the atoms that move in each", "method": {"name": "lattice dynamics at Γ, starting from the crystal as relaxed in MS2", "program": "VASP 6.6.1", "run_in": "MS2", "as_run": ["VASP calculated the vibrations at Γ from displacements in MS2, for the relaxed crystal, in its magnetic order and averaged over that order's domains."], "in_general": "The harmonic frequencies at the zone centre of the primitive cell are calculated in the ground state's own method and magnetic order, for a metal or an insulator. They leave out the longitudinal shift, anharmonicity and the rest of the zone, so they can't show that a crystal is stable. Against 15 or more crystals' measurements, r²SCAN's and HSE06's highest frequency was typically 2 or 3% off, more if soft. Our DFT code gives the force constants, or VASP the forces on displaced atoms, from which our own scripts take them. The scripts impose the crystal's symmetry and the acoustic sum rule, and find the modes."}, "notes": ["VASP calculated the vibrations at Γ from displacements in MS2, for the relaxed crystal, in its magnetic order and averaged over that order's domains."], "values": {"lowest_optical_vibration_at_Γ_in_cm⁻¹": 294, "highest_vibration_at_Γ_without_the_longitudinal_shift_in_cm⁻¹": 294}, "structure": {"cell": {"a": 5.524}, "sites": [["Mn", "4a", 0, 0, 0], ["S", "4c", 0.25, 0.25, 0.25]], "relaxed_in": "MS2", "starting_structure": "a measured one from the Crystallography Open Database"}, "notes_on_the_results": {"notes": ["Optical vibrations at Γ in cm⁻¹: 294 (×3). Its kinetic energy is 63% S and 37% Mn. In a polar crystal these are the transverse frequencies.", "Each element's frequency in cm⁻¹, if one of its atoms moved in every primitive cell, all in step, with the other atoms held, as a root mean square over sites and directions: Mn 179 and S 234. That leaves out the forces between an atom and its own copies, the nearest 3.9 Å away, so an atom that moved alone could be far faster. The root mean square of all the frequencies at Γ, with the three acoustic ones as zero, is 208 cm⁻¹."]}, "run_times": {"this_calculation": ["VASP, MS2 forces in one displaced cell for Γ phonons, 8 runs (8 atoms, 5×5×5 k-mesh, spin-polarised): 5.1 to 8.2 min each on 16 vCPUs, summing to 52 min."]}}